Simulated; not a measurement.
{"formula": "Ti15VO24", "space_group": "P1", "property": "band gap and magnetic moments under pressure", "method": {"name": "r²SCAN+U (U = 1.4 eV on Ti and 1 eV on V), from cells of slightly less and more volume with the shape and atoms relaxed, at 0 K", "program": "dft", "known_error": "In our tests of r²SCAN on nine mostly stiff crystals without moments, the gap's dE/d ln V was on average 1.0 eV from the measured one and its dE/dP 7 meV per GPa, though a soft crystal's error per GPa can be many times that, and those tests say nothing of a magnet's slopes."}, "notes": ["The remaining notes are on the crystal's structure and ground state.", "In our tests on oxides, the gap in r²SCAN with a U missed measured ones by 0.5 eV on average, and was about as often too wide as too narrow.", "r²SCAN+U can choose the wrong magnetic order, or give one to a crystal that really has none."], "caution": "The crystal's structure or ground state is in some doubt; see the notes after the results.", "values": {"gap_slope_with_pressure_meV_per_GPa": -15.0, "gap_slope_with_log_volume_eV": 2.9, "least_direct_gap_slope_with_log_volume_eV": null, "log_moment_slope_with_log_volume": 0.68, "hydrostatic_bulk_modulus_GPa": 194}, "structure": {"cell": {"a": 5.546, "b": 9.172, "c": 9.155, "alpha": 68.47, "beta": 85.46, "gamma": 84.95}, "sites": [["Ti", "1a", 0, 0, 0], ["Ti", "1a", -0.0115, 0.2507, 0.2552], ["Ti", "1a", 0.3886, 0.3569, 0.353], ["Ti", "1a", 0.41, 0.857, 0.8533], ["Ti", "1a", 0.3963, 0.1052, 0.1027], ["Ti", "1a", 0.4117, 0.6023, 0.6018], ["Ti", "1a", 0.505, 0.7507, 0.2539], ["Ti", "1a", 0.5043, 0.2507, 0.748], ["Ti", "1a", 0.5021, 0.4987, 0.0011], ["Ti", "1a", 0.4941, 1.004, 0.5054], ["Ti", "1a", 0.9056, 0.6048, 0.1023], ["Ti", "1a", 0.9033, 0.1062, 0.602], ["Ti", "1a", 0.9101, 0.3565, 0.8516], ["Ti", "1a", 0.9032, 0.851, 0.3528], ["Ti", "1a", 1.0051, 0.7539, 0.7536], ["V", "1a", 0.007, 0.5047, 0.5084], ["O", "1a", 0.055, 0.8007, 0.9529], ["O", "1a", 0.0375, 0.2126, 0.0446], ["O", "1a", 0.0411, 0.296, 0.4612], ["O", "1a", 0.0622, 0.7049, 0.563], ["O", "1a", 0.1918, 0.4573, 0.1473], ["O", "1a", 0.2035, 0.9102, 0.1971], ["O", "1a", 0.2091, 0.9555, 0.6471], ["O", "1a", 0.1952, 0.3958, 0.7184], ["O", "1a", 0.3694, 0.649, 0.8092], ["O", "1a", 0.3396, 0.1584, 0.3018], ["O", "1a", 0.3599, 0.0484, 0.8974], ["O", "1a", 0.3614, 0.5541, 0.3956], ["O", "1a", 0.5629, 0.6983, 0.0519], ["O", "1a", 0.5477, 0.8035, 0.4569], ["O", "1a", 0.5455, 0.2074, 0.5563], ["O", "1a", 0.547, 0.2937, 0.9554], ["O", "1a", 0.6958, 0.4548, 0.6609], ["O", "1a", 0.7001, 0.3953, 0.2036], ["O", "1a", 0.7115, 0.9071, 0.7059], ["O", "1a", 0.695, 0.9507, 0.1507], ["O", "1a", 0.8629, 0.542, 0.8997], ["O", "1a", 0.8606, 0.6588, 0.3003], ["O", "1a", 0.8429, 0.0465, 0.4005], ["O", "1a", 0.8637, 0.1522, 0.8073]], "relaxed_in": "r²SCAN+U (U = 1.4 eV on Ti and 1 eV on V)", "starting_structure": "a calculated one from the Materials Project"}, "ground_state": {"method": "r²SCAN+U", "program": "dft", "energy_above_hull_meV_per_atom": 9, "band_gap_eV": 0.9, "magnetic_order": "antiferromagnetic", "kind_of_order_is_decided_in_this_method": false}, "notes_on_the_results": {"notes": ["With 2% less and more volume (steps of 0.02 in ln V), and the shape and atoms relaxed, in the same magnetic order, the pressure changes by +4.03 and −3.71 GPa, which is a bulk modulus of 194 GPa. Each 1% of volume changes a by 0.38%, b by 0.30% and c by 0.35%, and the angles too.", "The r²SCAN+U gap changes by −58 meV when squeezed and by +58 meV when stretched, so dE/d ln V is 2.90 eV and dE/dP is −15.0 meV per GPa.", "The least direct gap is given no slope, since the cell folds the bands of a smaller one.", "The integral of the spin density's size, which is 0.40 μB per atom, changes by −1.44% when squeezed and by +1.27% when stretched, so d ln m/d ln V is 0.68.", "The remaining notes are on the crystal's structure and ground state.", "The magnetic order is undecided, since the lowest states are too close to rank with confidence.", "The gap depends on the order: in r²SCAN+U and on the same k-points, another state, with a net moment of 1.0 μB per formula unit, has a gap that is 0.08 eV narrower."]}, "run_times": {"this_property": ["r²SCAN+U relaxation in a fixed cell, 9 runs (80 atoms, 48 k-points, spin-polarised): from 6.3 min (5 steps) to 11 min (7 steps) on 32 vCPUs (AMD EPYC), summing to 79 min.", "r²SCAN+U single point with band energies, 3 runs (80 atoms, 48 k-points, bands at 28 k-points, spin-polarised): 4.3 to 8.2 min each on 16 vCPUs (AMD EPYC), summing to 17 min.", "Together these used 47 vCPU-hours."]}}